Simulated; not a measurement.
{"formula": "BaSrIrGa", "space_group": "R3m", "property": "relaxed structure and formation energy", "method": {"name": "r²SCAN+rVV10", "program": "our DFT code", "known_error": "On layered crystals in our tests, it missed measured formation enthalpies by 0.08 eV per atom and volumes by 1.9% on average. Its competing phases and elements may have used any of our builds. Put on one zero, their energies agreed within 0.13 meV per atom in nine of ten, but about one magnetic run in fifty ended in another state."}, "notes": ["A learned potential took the relaxation's first steps, and DFT finished it. No distortion of lower symmetry was looked for, except any that an order of spins or orbitals brings, so the crystal may be unstable against one.", "The values with spin–orbit coupling rest on a further run, with no atom moved. All the others leave it out. In our tests on six compounds, our DFT code and VASP differed by 0.01 eV per atom on average in the coupling's effect on the formation energy.", "The hull is built from a list of measured and predicted phases of these elements, in the same method. Most of those were relaxed by a learned potential and then loosely by DFT, which in a few left the potential's cell as it was.", "In our tests the cohesive energies of 22 transition metals missed by 0.4 eV per atom on average, and a compound carries its elements' errors in proportion.", "The states at the Fermi level are averaged over about 0.1 eV.", "Our list of phases has no other structure of this formula, so none was compared."], "values": {"formation_energy_eV_per_atom": -0.45, "energy_above_hull_meV_per_atom": 4, "cohesive_energy_eV_per_atom": 4.15, "band_gap_eV": 0.0, "states_at_fermi_level_per_eV_per_atom": 0.57, "unenhanced_sommerfeld_coefficient_mJ_per_K2_per_mol_of_atoms": 1.34, "density_g_per_cm3": 5.89, "volume_Å3_per_atom": 34.31, "magnetic_order": "none", "formation_energy_with_spin_orbit_eV_per_atom": -0.437, "band_gap_with_spin_orbit_eV": 0.0, "states_at_fermi_level_with_spin_orbit_per_eV_per_atom": 0.57, "dimensions_of_bonding": 2, "is_polar": true, "nearest_neighbours_Å": {"Ir–Ga": 2.5, "Sr–Ga": 3.22, "Ba–Ir": 3.32}, "neighbours": {"Ba": "3 Ir at 3.32 Å and 3 Ga at 3.35 Å", "Sr": "3 Ga at 3.22 Å and 3 Ir at 3.25 Å", "Ir": "3 Ga at 2.50 Å, 3 Sr at 3.25 Å and 3 Ba at 3.32 Å", "Ga": "3 Ir at 2.50 Å, 3 Sr at 3.22 Å and 3 Ba at 3.35 Å"}, "lowest_mixture_of_other_formulas": [{"formula": "SrIrGa", "space_group": "P4/nmm", "share_of_atoms": 0.375, "formation_energy_eV_per_atom": -0.581, "structure_is_from": "OQMD"}, {"formula": "Sr3Ir2Ga3", "space_group": "Pnma", "share_of_atoms": 0.333, "formation_energy_eV_per_atom": -0.567, "structure_is_from": "Alexandria"}, {"formula": "Ba6Ir", "space_group": "Pnma", "share_of_atoms": 0.292, "formation_energy_eV_per_atom": -0.159, "structure_is_from": "Alexandria"}], "energy_above_that_mixture_meV_per_atom": 4}, "structure": {"cell": {"a": 4.333, "c": 25.318}, "sites": [["Ba", "3a", 0, 0, 0], ["Sr", "3a", 0, 0, 0.1679], ["Ir", "3a", 0, 0, 0.4195], ["Ga", "3a", 0, 0, 0.7545]], "relaxed_in": "r²SCAN+rVV10", "before_relaxation": {"source": "a calculated one from the Alexandria database", "space_group": "R3m", "cell": {"a": 4.41, "c": 25.105}, "sites": [["Ba", "3a", 0, 0, 0], ["Sr", "3a", 0, 0, 0.1679], ["Ir", "3a", 0, 0, 0.4203], ["Ga", "3a", 0, 0, 0.7549]]}}, "notes_on_the_results": {"notes": ["The strongest bonds, judged by their lengths, form layers, and the shortest contact between those is Ba–Sr at 4.88 Å.", "The formation energy is relative to bcc Ba, fcc Sr (ferromagnetic in r²SCAN+rVV10, unlike the real metal; the moments lower that metal by about 8 meV per Sr atom), fcc Ir and α-Ga.", "No moments survive from a start with parallel spins."]}, "run_times": {"relaxation_and_ground_state": ["The learned potential PET-MAD, first guess at the structure, which DFT may not use (4 atoms): 8 s on 4 vCPUs (AMD EPYC).", "Our DFT code, r²SCAN+rVV10 single point, 3 runs (4 atoms): from 11 s (256 k-points, light settings) to 17 s (256 k-points, spin-polarised, light settings) on 4 vCPUs (AMD EPYC), summing to 41 s.", "Our DFT code, r²SCAN+rVV10 relaxation, 2 runs (4 atoms): 10 s (196 k-points, 5 steps) and 20 s (338 k-points, 4 steps) on 4 vCPUs (AMD EPYC).", "Our DFT code, r²SCAN+rVV10 relaxation (4 atoms, 1,728 k-points, 4 steps): 15 s on 16 vCPUs (AMD EPYC).", "Our DFT code, r²SCAN+rVV10 single point with band energies (4 atoms, 392 k-points, bands at 180 k-points): 26 s on 4 vCPUs (AMD EPYC).", "Our DFT code, r²SCAN+rVV10 single point with density of states (4 atoms, 1,323 k-points): 13 s on 16 vCPUs (AMD EPYC).", "Our DFT code, r²SCAN+rVV10+SOC single point with density of states (4 atoms, 1,323 k-points): 23 s on 16 vCPUs (AMD EPYC).", "Together these used 21 vCPU-minutes."]}}